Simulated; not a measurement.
{"formula": "Ga4SbAs3", "space_group": "P-43m", "property": "dielectric response", "method": {"name": "r²SCAN perturbation theory for the field, and r²SCAN+rVV10 finite displacements for the vibrations, at 0 K", "program": "dft", "known_error": "In our tests against measurements, in r²SCAN, electronic permittivities of main-group and closed-shell compounds were typically 4% too high (65 crystals), and static ones under 20 were 4% off (85, mostly measured at room temperature)."}, "notes": ["In our tests on crystals that have gaps under 1.5 eV and no Pb or Bi, the electronic permittivity was up to 40% off.", "The indices and the reflectance, at normal incidence, hold well below the gap and above the vibrations, and the polarisability is by Clausius and Mossotti's relation.", "Tensors have x along a and y in the plane of a and b, and a Born tensor is that of the atom at its site's listed position, with a row for each direction of the field.", "The listed frequencies are harmonic, at Γ and transverse, with each degenerate set given once. Stability away from Γ wasn't calculated.", "The static permittivity is for a cell that keeps its shape, so it leaves out any part from a piezoelectric strain.", "The remaining notes are on the crystal's structure and ground state.", "The ground state's two gaps alone don't show whether spin–orbit coupling has inverted the bands.", "With spin–orbit coupling a gap in r²SCAN+rVV10 is usually too narrow, unless the bands are inverted, so it needn't be nearer the real one than the gap without."], "caution": "Some of these results are doubtful; see the notes after them.", "values": {"static_permittivity": 14.8, "electronic_permittivity": 13.0, "ionic_permittivity": 1.81, "refractive_index": 3.6, "principal_refractive_indices": [3.601, 3.601, 3.601], "birefringence": 0.0, "reflectance_below_the_gap": 0.32, "electronic_polarisability_Å3_per_formula_unit": 36.6, "static_permittivity_tensor": [[14.8, 0, 0], [0, 14.8, 0], [0, 0, 14.8]], "electronic_permittivity_tensor": [[13.0, 0, 0], [0, 13.0, 0], [0, 0, 13.0]], "born_charges_e": [{"site": "Ga", "mean": 2.05, "tensor": [[2.05, -0.06, -0.06], [-0.06, 2.05, -0.06], [-0.06, -0.06, 2.05]]}, {"site": "Sb", "mean": -1.67}, {"site": "As", "mean": -2.18, "tensor": [[-2.57, 0, 0], [0, -1.98, 0], [0, 0, -1.98]]}], "infrared_active_frequencies_cm-1": [71, 206, 238, 256], "permittivity_that_each_adds": [0.01, 0.03, 0.01, 1.76], "other_optical_frequencies_cm-1": [74, 224, 240, 241], "highest_polar_longitudinal_frequency_cm-1": 273}, "structure": {"cell": {"a": 5.764}, "sites": [["Ga", "4e", 0.2584, 0.2584, 0.2584], ["Sb", "1a", 0, 0, 0], ["As", "3c", 0, 0.5, 0.5]], "relaxed_in": "r²SCAN+rVV10", "starting_structure": "an ordered model of a disordered alloy, made by putting other elements into a structure from the Materials Project or the Crystallography Open Database and relaxing it with the learned potential PET-OMat"}, "ground_state": {"method": "r²SCAN+rVV10", "program": "dft", "energy_above_hull_meV_per_atom": 29, "magnetic_order": "none"}, "notes_on_the_results": {"notes": ["The least direct gap is only 0.46 eV in r²SCAN, whose gaps are usually too narrow, so the electronic permittivity and the figures that follow from it may be too large. In our tests r²SCAN's ε∞ was 7% above measurement in GaAs, but 29% in Cu₂O, whose band edge has d states.", "Of the 1.81 that the ions add to the mean permittivity, 1.76 comes from the vibration at 256 cm⁻¹ (kinetic energy 53% Ga and 42% As). The polar vibrations' mean frequency, weighted by what each adds and taken over inverse squares, is 256 cm⁻¹. That leaves out those under 256 cm⁻¹, which together add only 0.05.", "The lowest optical vibration's kinetic energy is 49% Ga, 31% Sb and 20% As, and the highest one's 53% Ga and 42% As.", "Spin–orbit coupling may invert the bands, and these values, which leave it out, could then be far off.", "The remaining notes are on the crystal's structure and ground state.", "In r²SCAN+rVV10, a gap as narrow as this crystal's is often half the real one, or less."]}, "run_times": {"this_property": ["r²SCAN+rVV10 finite-difference Γ-point phonons with their ground state (8 atoms, 256 k-points): 35 s on 16 vCPUs (AMD EPYC).", "r²SCAN DFPT permittivity and Born charges with their ground state (8 atoms, 256 k-points, 256-point k-mesh for the density and further k-points of its own for the field's response): 22 s on 16 vCPUs (AMD EPYC).", "Together these used 15 vCPU-minutes."]}}